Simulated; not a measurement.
{"formula": "Gd2HfO5", "space_group": "Pnma", "property": "Bader charges", "method": {"name": "r²SCAN, with Bader's analysis of the density", "program": "our DFT code", "known_error": "In our tests on over 100 crystals, our DFT code's and VASP's mean charges of an element differed by 0.01 e in the median, and by about 0.3 e at most, in perchlorates, where our DFT code's match a calculation with all the electrons."}, "notes": ["Sites are numbered by element in the order of the structure's list, and are given only where an element's atoms differ by 0.05 e or more.", "A Bader charge is not an oxidation state: in a salt it's usually smaller, and in an alloy it also counts how the atoms share the space.", "Our own script averages the atoms' charges, and gives any maximum of the density on a bond between two like atoms of a non-metal or metalloid to those atoms.", "The values leave out spin–orbit coupling.", "The remaining notes are on the crystal's structure and ground state.", "The gap in r²SCAN is typically 20 to 30% too narrow, by our tests.", "r²SCAN can choose the wrong magnetic order, or give one to a crystal that really has none."], "caution": "The crystal's structure or ground state is in some doubt; see the notes after the results.", "structure": {"cell": {"a": 10.725, "b": 3.777, "c": 11.619}, "sites": [["Gd", "4c", 0.1239, 0.25, 0.2257], ["Gd", "4c", 0.131, 0.25, 0.5606], ["Hf", "4c", 0.1657, 0.25, 0.8884], ["O", "4c", 0.2325, 0.25, 0.0522], ["O", "4c", 0.2472, 0.25, 0.7331], ["O", "4c", 0.2635, 0.25, 0.3905], ["O", "4c", 0.4902, 0.25, 0.6509], ["O", "4c", 0.4988, 0.25, 0.1049]], "relaxed_in": "r²SCAN", "starting_structure": "a calculated one from the Alexandria database"}, "values": {"mean_charges_e": {"Gd": 2.18, "Hf": 2.6, "O": -1.39}, "charges_of_unlike_sites_e": {"O1": -1.39, "O2": -1.37, "O3": -1.38, "O4": -1.38, "O5": -1.44}, "mean_basin_volumes_Å3": {"Gd": 14.7, "Hf": 11.6, "O": 15.3}}, "ground_state": {"method": "r²SCAN", "program": "our DFT code", "energy_above_hull_meV_per_atom": 49, "magnetic_order": "antiferromagnetic", "kind_of_order_is_decided_in_this_method": false}, "notes_on_the_results": {"notes": ["The remaining notes are on the crystal's structure and ground state.", "The magnetic order is undecided, since the lowest states are too close to rank with confidence."]}, "run_times": {"this_property": ["Our DFT code, r²SCAN single point with Bader charges (32 atoms, 90 k-points, spin-polarised): 2.4 min on 16 vCPUs (AMD EPYC)."]}}